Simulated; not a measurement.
{"title": "A matched pair for the selective deposition of Mo: Mo(MeCp)(CO)₂(NO), with BuSH as the inhibitor, on W(110) and on Si₃N₄", "precursor": "Mo(MeCp)(CO)₂(NO) [dicarbonyl(methylcyclopentadienyl)(nitrosyl)molybdenum]", "inhibitor": "BuSH [butanethiol]", "co-reactant": "H₂ [hydrogen]", "series": ["Selective deposition: each precursor, after BuSH [butanethiol], on two surfaces. The first is bare W(110), and the second is amorphous Si₃N₄ with 4.3 NH₂ and 4.3 NH per nm²", "Selective deposition: Mo(MeCp)(CO)₂(NO) [dicarbonyl(methylcyclopentadienyl)(nitrosyl)molybdenum], after each inhibitor, on two surfaces. The first is bare W(110), and the second is amorphous Si₃N₄ with 4.3 NH₂ and 4.3 NH per nm²"], "method": "Plane-wave PAW DFT, on periodic slabs. Learned potentials quenched any glass and proposed the poses and paths, and r²SCAN+rVV10 refined the lowest, so it gives the structures, bond lengths and charges. The other functionals' energies are single points on those structures, with hybrids only where the slab has a gap. A lower pose or path may exist, and only a few sorts of first reaction were searched. On a layer those were up to three sorts at what is left of the surface, and one attack on the inhibitor.", "known_errors": "Such calculations failed our test of whether they predict a measured selectivity. A kinetic rule, which we fixed beforehand, turned their energies into a call of growth on one surface, on the other, or with no selectivity. It was right for 22 of 50 published cases (44%), where always saying “no selectivity” is right for 25. Of the 25 selective cases it got 6 and had 3 backwards, and it called 9 of the other 25 selective. Where all the functionals agreed it was right for 19 of 38. On 24 further cases it got 11, as does that same guess. This tests the slabs, the energies and that rule together, and says nothing of any one energy's accuracy. The simpler comparisons of rates that are given here weren't tested themselves, and neither they nor the methods' agreement should be read as a forecast of whether or where a film grows. Each surface is one small, ideal patch, which is taken to stay as it is. A rate is that of the most reactive site that was found, however scarce, so a face with few such sites can seem as reactive as one with many. Steps, grain boundaries, dirt, later reactions, the precursor's decomposition in the gas and the growth of nuclei are left out, so a ratio of first steps' rates isn't a film's selectivity. This method's transition states missed our check against measurements: r²SCAN+rVV10 put 18 of 19, mostly of small molecules on silicon and metals, lower against the gas than experiments do, and was off by 0.38 eV on average (76% of their mean size, or 3.7 decades in a rate at 250 °C), and rev-vdW-DF2 by 0.30 eV (59%). A second check judged r²SCAN+rVV10's mean errors by pass marks that we fixed beforehand. Its measurements are mostly of small molecules, and its desorptions mostly of weakly bound ones, near 200 K. The 55 free-energy barriers to desorption from metals were 22% off, mostly too high, which passes, but is no better than guessing one value for all (rev-vdW-DF2 was 30% off, mostly too low, and misses). Without Au and Ag r²SCAN+rVV10's error is 32%, which would miss. The 31 on bare oxides and graphite were 18% off, which passes (rev-vdW-DF2 was 29% off, and misses). The 20 prefactors of desorption were 1.5 decades off, mostly too high, which only just passes, but is no better than guessing one value for all. The 16 free-energy barriers to a first reaction on metals were 26% off, mostly too low, which misses (rev-vdW-DF2 was 26% off, mostly too low, and misses). The 14 free-energy barriers to a layer's decomposition on metals were 51% off, mostly too high, which misses, and is no better than guessing one value for all (rev-vdW-DF2 was 50% off, and misses). The worst was four times too high, in a perfect layer that left its fragments no free site, and 3 more layers gave no value. The 10 chances that a precursor reacts at a collision were 4.2 decades off, too high in 8, which misses, and is no better than guessing one value for all (rev-vdW-DF2 was 4.0 decades off, too high in 8, and misses). About half of those references are our estimates from the dose that saturates a face, whereas the calculation is for its best site. The 12 chances that H₂ or CH₄ reacts at a collision with a metal were 1.6 decades off, too high in 12, which passes (rev-vdW-DF2 was 1.0 decades off, too high in 10, and passes). The 43 full layers' densities were 27% off, which misses. On metals the outcome was right for 42 of 43 molecules that react on heating, and 18 of 27 that leave whole, which misses. Another 5 of its slowest cases hadn't ended. No rate was checked for a precursor of Mo, Ru or Hf, on a native oxide, or for any precursor on a layer. The Si₃N₄ slab isn't in its lowest form. The values here count from the slab as it was prepared, unless they say otherwise.", "definitions": "Energies are electronic ones, in eV, with no zero-point term. A binding energy, a top and a reaction energy count from the surface and the molecule apart, and are negative where they lie lower. A reaction's top is its highest saddle, or what stands in for one, and its products may lie higher still. Its barrier is that top above the whole molecule's bound state, as it's given. No barrier was searched between that state and the gas or a path's start, so the desorption barrier is taken as the binding's size. A reaction's values are those of the site where its path was followed, and its product may lie lower at another. A table of the fastest reaction's rates takes each method's own fastest at each temperature. But on a layer each reaction's way in from the gas was followed too, and gives the top where it's the harder step. A layer's loss counts from the intact layer, with any co-reactant apart. It's that of one of the better-held molecules, so a weaker one may go sooner, and the last ones later. A method that has no value for it is given r²SCAN+rVV10's in the fates. Those and the uptakes are a freshly dosed layer's, before any co-reactant. A star marks what is bound to the surface, and ·H a molecule or ligand that has taken up a hydrogen.", "rates": {"about": "Rates are by transition-state theory, from each named method's energies on r²SCAN+rVV10's structures, with a value for each temperature. The spread is the range of the methods' logarithms. rev-vdW-DF2 and optB88-vdW are close kin, so their agreement shows little. Gases are ideal, with their translation, rigid rotation, symmetry number and spin. Calculated vibrations are r²SCAN+rVV10's harmonic ones, of the whole molecule and of the surface's light atoms that it engages. A small imaginary one counts as real, and any under 50 cm⁻¹ is raised to that. Estimated vibrations come from a rule of ours, which turns a gas's rigid motions into soft vibrations and is fitted to calculated ones, so their prefactors are only typical ones. On 919 calculated states, most of them outside that fit, it misses the free energy's thermal part by 12% on average (about 13-fold in a rate at 280 °C), and by far more with bulky ligands, so it's shifted to match a like calculated state where there is one. For a bulky precursor that is bonded or reacting on an insulator's layer, that shift instead comes from fits of ours to how tightly its structure is held, made on about 4,000 calculated states. With each face left out in turn, they miss those states' thermal part by 5% on average (about threefold in a rate at 250 °C). They're less sure in the most crowded states, and at a top that is no saddle. On a conductor's layer the same fits are used, and are less sure, since they were made on insulators. They're corrected there by half of their mean miss on the clean face, for that precursor or else for others. Every site is taken to cover 0.2 nm², to match the calculated one, to ignore its neighbours and to trap each molecule that strikes it while it's empty. Desorption follows from that by detailed balance. “At once” marks a constant over kT/h, about 10¹³ s⁻¹, where this theory fails and no spread is given. A reaction's rate is how fast an unreacted site is converted for good, if that were its only reaction. A product can fall back until its by-product leaves, or until a further step uses it up, which is assumed to take a second. Only the time that a site spends unreacted is counted, so a rate can exceed that step's. A reaction with no barrier, whose product lies below the bound molecule, is taken straight from the gas, with no wait as that molecule, so its rate is an upper limit. A layer's group that leaves as a molecule counts as lost only once it's in the gas. An H atom that splits off an arriving molecule on a metal is assumed not to return. The rate includes the wait for a molecule, so it can't exceed the collisions, and methods that all reach that limit may still differ on the barrier. Tunnelling, other conformers and a weakly bound molecule's free gliding are left out, so the spread isn't the whole error. These are single steps on an ideal face, and not rates of growth.", "celsius": [150, 250, 350], "pressures_Pa": {"precursor": 10, "inhibitor": 100, "co-reactant": 100}}, "surfaces": {"W(110)": {"is": "bare W(110)", "work_function_eV": {"r²SCAN+rVV10": 4.99}}, "Si₃N₄": {"is": "amorphous Si₃N₄ with 4.3 NH₂ and 4.3 NH per nm²", "note": "This is one patch of 1.2 nm² of one glass, whose sites differ from each other and from other patches'. Its top has tetrahedra that share an edge, which may be unusually reactive.", "slab's_band_edges_from_the_vacuum_eV": {"r²SCAN+rVV10": {"highest_filled": -4.53, "lowest_empty": -0.76}, "HSE06-D3(BJ)": {"highest_filled": -5.15, "lowest_empty": -0.75}}}}, "precursor_on_the_clean_surfaces": {"W(110)": {"cell": "1.13 nm², 64 atoms before the gas, 3×3 k-points and 540 eV", "doubts": ["Some of these results are doubtful; see the notes after them."], "whole_molecule": {"held_by": "4 bonds between its Mo and the face's W, 6 bonds between its C and the face's W, 3 bonds between its N and the face's W and 3 bonds between its O and the face's W", "shortest_distances_Å": {"its Mo to the face's W": 2.66, "its C to the face's W": 2.06, "its N to the face's W": 2.02}, "its_most_stretched_bond": "N–O, by 24%", "bader_charge_of_the_bound_molecule_e": -3.11, "binding_energy_eV": {"r²SCAN+rVV10": -7.07, "rev-vdW-DF2": -6.22, "optB88-vdW": -6.0, "spread": "1.07 eV (15%)"}, "vibrations": "calculated", "desorption": {"log10_prefactor_per_second_at_250_C": 21.7, "log10_rate_constant_per_second": {"r²SCAN+rVV10": [-62.9, -46.7, -35.7], "rev-vdW-DF2": [-52.8, -38.5, -28.9], "optB88-vdW": [-50.1, -36.4, -27.1], "spread": [12.8, 10.3, 8.6]}}}, "fastest_reaction_by_r²SCAN+rVV10_at_250_C": {"equation": "Mo(MeCp)(CO)₂(NO) → O* + C₈H₇MoNO₂*", "doubts": ["Some of these results are doubtful; see the notes after them."], "sort": "scission of its N–O bond", "bader_charge_of_the_gas's_atoms_at_its_end_e": -4.17, "reaction_energy_eV": {"r²SCAN+rVV10": -11.29, "rev-vdW-DF2": -10.16, "optB88-vdW": -9.91, "spread": "1.38 eV (12%)"}, "vibrations": "calculated", "notes_on_the_results": {"doubts": ["No barrier was found on the path to its product, so its rate is an upper limit."]}}, "other_reactions": [{"equation": "Mo(MeCp)(CO)₂(NO) → Mo(MeCp)(CO)(NO)* + CO*", "r²SCAN+rVV10": {"reaction_energy_eV": -7.12}, "notes_on_the_results": {"doubts": ["At 250 °C its product mostly falls back."]}}], "notes_on_the_results": {"doubts": ["The bound molecule has a bond far longer than in the gas (N–O, by 24%), so it's only loosely called whole."]}}, "Si₃N₄": {"doubts": ["Some of these results are doubtful; see the notes after them."], "whole_molecule": {"held_by": "no bond or hydrogen bond, going by distances", "shortest_distances_Å": {"its Mo to the face's H": 3.07}, "bader_charge_of_the_bound_molecule_e": -0.04, "binding_energy_eV": {"r²SCAN+rVV10": -0.87, "rev-vdW-DF2": -0.76, "optB88-vdW": -1.0, "HSE06-D3(BJ)": -1.0, "ωB97M-V": -0.97, "spread": "0.24 eV (28%)"}, "vibrations": "calculated", "desorption": {"log10_prefactor_per_second_at_250_C": 18.1, "log10_rate_constant_per_second": {"r²SCAN+rVV10": [9.0, 10.7, 11.9], "rev-vdW-DF2": [10.3, 11.8, 12.8], "optB88-vdW": [7.5, 9.5, 10.9], "HSE06-D3(BJ)": [7.4, 9.4, 10.8], "ωB97M-V": [7.8, 9.8, 11.1], "spread": [2.9, 2.4, 2.0]}}}, "fastest_reaction_by_r²SCAN+rVV10_at_250_C": {"equation": "Mo(MeCp)(CO)₂(NO) → Mo(MeCp)(CO)(NO)* + CO", "sort": "loss of its CO to the gas", "lengths_at_its_top_Å": {"Mo–C, parting": 2.54, "Mo–N, forming": 2.22}, "reaction_energy_with_the_by_product_in_the_gas_eV": {"r²SCAN+rVV10": 0.24, "rev-vdW-DF2": 0.35, "optB88-vdW": 0.14, "HSE06-D3(BJ)": -0.01, "ωB97M-V": -0.22, "spread": "0.57 eV (237%)"}, "desorption_barrier_of_the_by_product_eV": {"r²SCAN+rVV10": 0.2, "rev-vdW-DF2": 0.17, "optB88-vdW": 0.24, "HSE06-D3(BJ)": 0.2, "ωB97M-V": 0.2, "spread": "0.07 eV (35%)"}, "vibrations": "calculated", "log10_prefactor_per_second_at_250_C": 12.5}, "other_reactions": [{"equation": "N–H* + Mo(MeCp)(CO)₂(NO) → N–Mo(CO)₂(NO)* + MeCpH", "r²SCAN+rVV10": {"reaction_energy_with_the_by_product_in_the_gas_eV": 0.72, "the_same_with_the_product_settled_to_a_lower_form_which_the_rates_do_not_use_eV": 0.35}}], "notes_on_the_results": {"doubts": ["D3's coefficients for Mo switch near these structures, by a step of about 0.09 eV for each such atom, so HSE06-D3(BJ)'s values are less sure."]}}}, "inhibitor_on_the_clean_surfaces": {"W(110)": {"cell": "1.13 nm², 64 atoms before the gas, 3×3 k-points and 510 eV", "whole_molecule": {"held_by": "2 bonds between its S and the face's W", "shortest_distances_Å": {"its S to the face's W": 2.42}, "bader_charge_of_the_bound_molecule_e": -0.22, "binding_energy_eV": {"r²SCAN+rVV10": -2.16, "rev-vdW-DF2": -1.87, "optB88-vdW": -1.83, "spread": "0.33 eV (15%)"}, "vibrations": "calculated", "desorption": {"log10_prefactor_per_second_at_250_C": 18.3, "log10_rate_constant_per_second": {"r²SCAN+rVV10": [-6.5, -1.8, 1.4], "rev-vdW-DF2": [-3.0, 1.1, 3.8], "optB88-vdW": [-2.5, 1.5, 4.2], "spread": [4.0, 3.3, 2.8]}}}, "fastest_reaction_by_r²SCAN+rVV10_at_250_C": {"equation": "BuSH → SBu* + H*, by S–H scission", "doubts": ["Some of these results are doubtful; see the notes after them."], "sort": "scission of its S–H bond", "bader_charge_of_the_gas's_atoms_at_its_end_e": -1.09, "vibrations": "calculated", "notes_on_the_results": {"doubts": ["No barrier was found on the path to its product, so its rate is an upper limit."]}}, "other_reactions": [{"equation": "BuSH → C₄H₉* + S* + H*, in which further bonds part too", "doubts": ["Some of these results are doubtful; see the notes after them."], "notes_on_the_results": {"doubts": ["Bonds other than its own changed too, and the energies include that.", "A path with a saddle 0.62 eV lower was passed over, for its poorer product or its other stages.", "Its reaction energy is that of a lower form of the product, to which no way was calculated."]}}]}, "Si₃N₄": {"whole_molecule": {"held_by": "1 hydrogen bond between its H and the face's N and 1 hydrogen bond between its S and the face's H", "shortest_distances_Å": {"its H to the face's N": 2.03, "its S to the face's H": 2.5}, "bader_charge_of_the_bound_molecule_e": -0.04, "binding_energy_eV": {"r²SCAN+rVV10": -0.77, "rev-vdW-DF2": -0.71, "optB88-vdW": -0.87, "HSE06-D3(BJ)": -0.88, "ωB97M-V": -0.77, "spread": "0.17 eV (22%)"}, "vibrations": "calculated", "desorption": {"log10_prefactor_per_second_at_250_C": 17.4, "log10_rate_constant_per_second": {"r²SCAN+rVV10": [9.4, 10.9, 11.9], "rev-vdW-DF2": [10.1, 11.5, 12.4], "optB88-vdW": [8.2, 9.9, 11.1], "HSE06-D3(BJ)": [8.0, 9.8, 11.0], "ωB97M-V": [9.4, 10.9, 11.9], "spread": [2.1, 1.7, 1.4]}}}, "fastest_reaction_by_r²SCAN+rVV10_at_250_C": {"equation": "NH₂* + BuSH → SBu* + NH₃", "sort": "condensation of its S–H with the face's N–H group", "lengths_at_its_top_Å": {"S–H, parting": 2.42, "H–N, forming": 1.02, "Si–S, forming": 2.84}, "reaction_energy_with_the_by_product_in_the_gas_eV": {"r²SCAN+rVV10": -0.19, "rev-vdW-DF2": -0.22, "optB88-vdW": -0.29, "HSE06-D3(BJ)": -0.34, "ωB97M-V": -0.2, "spread": "0.15 eV (79%)"}, "the_same_with_the_product_settled_to_a_lower_form_which_the_rates_do_not_use_eV": {"r²SCAN+rVV10": -0.32, "rev-vdW-DF2": -0.33, "optB88-vdW": -0.42, "HSE06-D3(BJ)": -0.46, "ωB97M-V": -0.36, "spread": "0.14 eV (44%)"}, "desorption_barrier_of_the_by_product_eV": {"r²SCAN+rVV10": 0.54, "rev-vdW-DF2": 0.51, "optB88-vdW": 0.57, "HSE06-D3(BJ)": 0.56, "ωB97M-V": 0.55, "spread": "0.06 eV (11%)"}, "vibrations": "calculated", "log10_prefactor_per_second_at_250_C": 11.6}, "other_reactions": [{"equation": "BuSH → SBu* + H*, by S–H scission, opening one of the face's Si–N bonds", "notes_on_the_results": {"doubts": ["At 250 °C its product mostly falls back."]}}]}}, "inhibitor_layers": {"W(110)": {"form": "a layer of C₄H₉S from BuSH, held by S–W bonds (BuSH → C₄H₉S* + ½ H₂)", "molecules_in_the_cell": 9, "molecules_per_nm2": 6.1, "height_Å": 8.1, "bonds_to_the_face": {"S–W": {"for_each_molecule": 2.9, "mean_Å": 2.48}}, "share_of_the_face_hidden_from_above": 0.99, "widest_opening_from_above_Å": 0.4, "widest_opening_with_one_missing_Å": 3.0, "energy_of_adding_the_first_eV": {"r²SCAN+rVV10": -2.84, "rev-vdW-DF2": -2.58, "optB88-vdW": -2.56, "spread": "0.28 eV (10%)"}, "loss_by_heat": {"equation": "C₄H₉S* → C₄H₉* + S*", "doubts": ["Some of these results are doubtful; see the notes after them."], "vibrations": "calculated and estimated", "notes_on_the_results": {"doubts": ["By r²SCAN+rVV10 at 250 °C its product mostly falls back, so its rate of crossing is an upper limit on its decomposing by this path.", "In C₄H₉S* → C₄H₉* + S* nothing was followed to the gas. Its products were reached by no joined path, and may still lie far above their lowest places. So the molecule may decompose nearly as fast as it crosses that top.", "Its reaction energy is that of a lower form of the product, to which no way was calculated.", "The layer is crowded, in that its weakest molecule gains 0.6 eV less than a lone one in r²SCAN+rVV10. Any one molecule's loss can relieve that, so a fast loss may only thin the layer."]}}, "loss_by_H₂": {"equation": "C₄H₉S* + H₂ → BuSH + H*", "doubts": ["Some of these results are doubtful; see the notes after them."], "note": "In r²SCAN+rVV10 its top is crossed far faster than this, and the rate is set by the escape of what leaves.", "reaction_energy_with_the_by_product_in_the_gas_eV": {"rev-vdW-DF2": 2.11, "optB88-vdW": 2.34}, "vibrations": "calculated", "notes_on_the_results": {"doubts": ["Its path passes through a minimum at -1.21 eV in r²SCAN+rVV10, and its rate includes the wait there, with another state's vibrations standing in for that minimum's.", "Another proposed path, which might be lower, came to nothing in DFT.", "A stretch of its way has no located saddle, and a higher one may lie there.", "This is of H₂'s binding. No bound state of the whole molecule was found.", "The layer is crowded, in that its weakest molecule gains 0.6 eV less than a lone one in r²SCAN+rVV10. Any one molecule's loss can relieve that, so a fast loss may only thin the layer."]}}}, "Si₃N₄": {"height_Å": 4.0, "bonds_to_the_face": {"S–Si": {"for_each_molecule": 1.0, "mean_Å": 2.16}}, "share_of_the_face_hidden_from_above": 0.75, "widest_opening_with_one_missing_Å": 5.9, "face's_protons_left_in_the_cell": {"N–H": 9}, "energy_of_adding_the_first_eV": {"r²SCAN+rVV10": -0.42, "rev-vdW-DF2": -0.42, "optB88-vdW": -0.54, "HSE06-D3(BJ)": -0.61, "ωB97M-V": -0.45, "spread": "0.19 eV (45%)"}, "notes_on_the_results": {"doubts": ["By r²SCAN+rVV10 this form wouldn't be taken up in 100 s at 100 Pa and then stay for a second, between 100 and 300 °C, so the layer may not form."]}}}, "precursor_on_a_full_layer": {"W(110)": {"note": "These take the layer as given, though r²SCAN+rVV10 doesn't show it to stay at 150 or 250 or 350 °C.", "cell": "1.48 nm², with 210 atoms in the slab and its layer, 2×2 k-points and a cutoff of 540 eV", "whole_molecule": {"held_by": "no bond or hydrogen bond, going by distances", "shortest_distances_Å": {"its H to an inhibitor's H": 2.29}, "height_of_its_Mo_above_the_undisturbed_layer's_highest_heavy_atom_Å": 3.9, "bader_charge_of_the_bound_molecule_e": -0.08, "binding_energy_eV": {"r²SCAN+rVV10": -0.43, "rev-vdW-DF2": -0.38, "optB88-vdW": -0.58, "spread": "0.20 eV (47%)"}, "vibrations": "estimated", "desorption": {"log10_rate_constant_per_second": {"r²SCAN+rVV10": ["at once", "at once", "at once"], "rev-vdW-DF2": ["at once", "at once", "at once"], "optB88-vdW": [12.3, "at once", "at once"]}}}}, "Si₃N₄": "It wasn't calculated, since this layer isn't shown to stay at any of these temperatures, by any of the methods."}, "precursor_on_a_layer_with_one_molecule_missing": {"W(110)": {"note": "These take the layer as given, though r²SCAN+rVV10 doesn't show it to stay at 150 or 250 or 350 °C.", "cell": "1.48 nm², with 196 atoms in the slab and its layer, 2×2 k-points and a cutoff of 540 eV", "not_searched": ["The products of scission of its Mo–CO bond didn't keep their bonds as DFT relaxed them."], "whole_molecule": {"held_by": "no bond or hydrogen bond, going by distances", "shortest_distances_Å": {"its C to an inhibitor's H": 2.64}, "height_of_its_Mo_above_the_undisturbed_layer's_highest_heavy_atom_Å": 1.8, "bader_charge_of_the_bound_molecule_e": -0.17, "binding_energy_eV": {"r²SCAN+rVV10": -0.65, "rev-vdW-DF2": -0.56, "optB88-vdW": -0.84, "spread": "0.28 eV (43%)"}, "vibrations": "estimated", "desorption": {"log10_prefactor_per_second_at_250_C": 17.9, "log10_rate_constant_per_second": {"r²SCAN+rVV10": [11.5, 12.7, "at once"], "rev-vdW-DF2": [12.6, "at once", "at once"], "optB88-vdW": [9.2, 10.9, 12.0], "spread": [3.4, null, null]}}}, "notes_on_the_results": {"doubts": ["The whole precursor binds more strongly once it has entered between the inhibitors, which is listed as a reaction.", "The search met a form of the layer that lies 0.20 eV below the one that it was given, and its energies count from that."]}}, "Si₃N₄": "It wasn't calculated, since this layer isn't shown to stay at any of these temperatures, by any of the methods."}, "comparison": {"about": "These are calculated steps on ideal slabs, and no forecast of whether or where a film grows, even where the methods agree. A rule that we built on such steps called 22 of 50 published cases of selective deposition rightly (44%), where always saying “no selectivity” gets 25. What follows comes from the same states as the rates above. The precursor's uptake is how often an empty site gains it for at least a second. Where the bound molecule stays that long, every collision is assumed to count, less any that a calculated saddle before that state turns back. Otherwise it's the collisions times the chance of its likeliest reaction that leaves its central atom there. It has a range where a product can fall back or carry that atom off, or where the whole molecule, if it ignored its neighbours, would fill most sites but leaves within a second, as the further step that uses that state up takes a second or no time. Where r²SCAN+rVV10 has a by-product leave within that second, its calculated exit is the further step, and gives no range. By our own criterion the inhibitor stays where a lone molecule takes the layer's form within 100 s at 100 Pa, and then can't return to the gas within a second. A form that loses an H to a metal, or an acidic one to a bare metallic nitride's N or a metal's adsorbed O (whose hop to the metal is assumed), stays instead unless it's over 0.2 eV uphill in free energy, with that H adsorbed or gone as H₂ at 0.1 Pa, and always where we lack the H's energy. The layer is then taken to be complete, unless heat removes one of its molecules, or takes one over the top of a scission on a metal (other than a β hydrogen's), within a second, which may only thin it, and the precursor then has no rate. Nor has it where a form that wouldn't last crosses such a top, or loses one of two fragments other than H, sooner than it returns to the gas. Otherwise, where no form stays the surface is taken to be clean, though a few molecules may still break there, and where only another form does, whose layer wasn't calculated, the precursor has no rate. A layer is full by our own cut-off on what a further molecule gains, and a missing molecule's site is as it was before the inhibitor came. Further bonds, cross-links and reactions of a molecule's leftover ligands are left out, and only a few sorts of loss were searched. A form that has given off a by-product is assumed not to return, though on a hydroxylated oxide it might, by taking a neighbouring OH's proton.", "the_inhibitor's_fate": {"W(110)": {"r²SCAN+rVV10": ["thins or decomposes", "thins or decomposes", "thins or decomposes"], "rev-vdW-DF2": ["thins or decomposes", "thins or decomposes", "thins or decomposes"], "optB88-vdW": ["thins or decomposes", "thins or decomposes", "thins or decomposes"]}, "Si₃N₄": {"r²SCAN+rVV10": ["reacts too slowly to stay", "reacts too slowly to stay", "reacts too slowly to stay"], "rev-vdW-DF2": ["reacts too slowly to stay", "reacts too slowly to stay", "reacts too slowly to stay"], "optB88-vdW": ["reacts too slowly to stay", "reacts too slowly to stay", "reacts too slowly to stay"], "HSE06-D3(BJ)": ["reacts too slowly to stay", "reacts too slowly to stay", "reacts too slowly to stay"], "ωB97M-V": ["reacts too slowly to stay", "reacts too slowly to stay", "reacts too slowly to stay"]}}, "log10_of_the_precursor's_uptake_on_W(110)_over_that_on_Si₃N₄": {"without the inhibitor": {"r²SCAN+rVV10": [11.4, 10.3, 9.5], "rev-vdW-DF2": [12.9, 11.5, 10.5], "optB88-vdW": [9.8, 9.0, 8.4], "spread": [3.1, 2.5, 2.1]}}, "at_250_C": {"without the inhibitor": "By r²SCAN+rVV10, on W(110) the precursor binds by 7.1 eV and stays, and is assumed to be taken up at every collision, which is an upper limit, as any barrier on its way in is left out. On W(110) its bound state already has a bond far longer than in the gas, and so is partly reacted. On Si₃N₄ the precursor is taken up by reacting (Mo(MeCp)(CO)₂(NO) → Mo(MeCp)(CO)(NO)* + CO), at about 10^-6 s⁻¹. Its calculated uptake is at least tenfold faster on W(110) by all 3 methods."}}, "run_times": {"about": "Measured hours of all the calculations that this pair draws on, most of which other records share. A card is a GPU.", "programs": ["dft", "dft", "PET-MAD-S 1.6.0", "simple-dftd3 1.7"], "r²SCAN+rVV10": {"core_hours": 2464.27, "card_hours": 0.13}, "rev-vdW-DF2": {"core_hours": 282.39}, "optB88-vdW": {"core_hours": 244.94}, "HSE06-D3(BJ)": {"core_hours": 8.11, "card_hours": 0.09}, "ωB97M-V": {"core_hours": 52.18, "card_hours": 0.17}, "searches, and other runs": {"core_hours": 770.72, "card_hours": 0.23}}}